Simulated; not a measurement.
{"formula": "Na6CaI8", "space_group": "Fm-3m", "property": "band gap", "method": {"name": "HSE06, without phonons or spin–orbit coupling, but for the values that name the coupling", "program": "dft"}, "notes": ["The change that spin–orbit coupling makes to the gap is from HSE06 made self-consistent with it."], "structure": {"cell": {"a": 12.767}, "sites": [["Na", "24d", 0, 0.25, 0.25], ["Ca", "4a", 0, 0, 0], ["I", "8c", 0.25, 0.25, 0.25], ["I", "24e", 0.2459, 0, 0]], "relaxed_in": "r²SCAN+rVV10", "starting_structure": "a calculated one from the Alexandria database"}, "values": {"band_gap_eV": 4.88, "gap_type": "direct", "valence_top_at": "Γ", "conduction_bottom_at": "Γ", "least_direct_gap_eV": 4.88, "band_gap_with_spin_orbit_eV": 4.51, "least_direct_gap_with_spin_orbit_eV": 4.51}, "ground_state": {"method": "r²SCAN+rVV10", "program": "dft", "energy_above_hull_meV_per_atom": 1, "band_gap_eV": 4.56, "band_gap_with_spin_orbit_eV": 4.22, "magnetic_order": "none"}, "notes_on_the_results": {"on_the_method": {"known_error": "In our tests on ten ionic halides to which it gave 4 to 6 eV, HSE06 was 1.1 to 2.6 eV narrower than the measured band gap."}}, "run_times": {"this_property": ["HSE06 single point with band energies (15 atoms, 2×2×2 k-mesh, bands at 1 k-point): 14 s on 16 vCPUs (AMD EPYC).", "HSE06 single point (15 atoms, 2×2×2 k-mesh): 17 s on 16 vCPUs (Intel Xeon).", "HSE06+SOC single point (15 atoms, 2×2×2 k-mesh): 43 s on 16 vCPUs (AMD EPYC).", "Together these used 20 vCPU-minutes."]}}